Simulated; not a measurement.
{"formula": "CaMg2Au8", "space_group": "C2/m", "property": "electric field gradients and quadrupole couplings", "method": {"name": "r²SCAN", "program": "dft", "known_error": "These runs use's own PAW data, which differ from the ground state's."}, "notes": ["The gradients are for atoms at rest. Vzz is the tensor's principal value of largest size. A coupling is the size of eQVzz/h, for the isotope's tabulated quadrupole moment Q (Stone, IAEA, INDC(NDS)-0833, 2021). A site's number counts its element's sites in the structure's order.", "Spin–orbit coupling is left out, which can move the gradients at and beside Au. In our tests it moved some heavy elements' by next to nothing, and Bi's in Bi₂Se₃ by over half."], "caution": "Some of these results are doubtful; see the notes after them.", "values": {"sites": {"Ca": {"Vzz_1e21_V_per_m2": -0.77, "asymmetry": 0.79, "isotope": "43Ca", "quadrupole_coupling_size_MHz": 0.762, "highest_NQR_line_MHz": 0.152}, "Mg": {"Vzz_1e21_V_per_m2": 0.51, "asymmetry": 0.71, "isotope": "25Mg", "quadrupole_coupling_size_MHz": 2.48, "highest_NQR_line_MHz": 0.687}, "Au1": {"Vzz_1e21_V_per_m2": 10.4, "asymmetry": 0.31, "Vzz_axis": "at 48° to its shortest bond (to Mg)", "isotope": "197Au", "quadrupole_coupling_size_MHz": 138, "highest_NQR_line_MHz": 70.1}, "Au2": {"Vzz_1e21_V_per_m2": 4.31, "asymmetry": 0.64, "Vzz_axis": "at 68° to its shortest bond (to Mg)", "isotope": "197Au", "quadrupole_coupling_size_MHz": 57.0, "highest_NQR_line_MHz": 30.4}, "Au3": {"Vzz_1e21_V_per_m2": 19.2, "asymmetry": 0.67, "Vzz_axis": "at 50° to its shortest bond (to Mg)", "isotope": "197Au", "quadrupole_coupling_size_MHz": 254, "highest_NQR_line_MHz": 136}, "Au4": {"Vzz_1e21_V_per_m2": 6.27, "asymmetry": 0.83, "Vzz_axis": "at 40° to its shortest bond (to Mg)", "isotope": "197Au", "quadrupole_coupling_size_MHz": 82.9, "highest_NQR_line_MHz": 45.9}}}, "structure": {"cell": {"a": 15.014, "b": 4.105, "c": 6.79, "beta": 107.27}, "sites": [["Ca", "2a", 0, 0, 0], ["Mg", "4i", 0.2776, 0, 0.3435], ["Au", "4i", 0.1029, 0, 0.4595], ["Au", "4i", 0.1821, 0, 0.9116], ["Au", "4i", 0.3537, 0, 0.7923], ["Au", "4i", 0.455, 0, 0.2828]], "relaxed_in": "r²SCAN", "starting_structure": "a calculated one from the Alexandria database"}, "ground_state": {"method": "r²SCAN", "program": "dft", "energy_above_hull_meV_per_atom": 43, "magnetic_order": "none"}, "notes_on_the_results": {"notes": ["At Au2, a coarser mesh of k-points changes the gradient by 10%.", "At Au4, a coarser mesh of k-points changes the gradient by 5%.", "By Löwdin's projections in the DFT code, Au1's d orbitals hold 9.78 electrons, and dxy + dx²−y² − (dxz + dyz)/2 − dz² is −0.01, with z along the axis of Vzz; Au3's d orbitals hold 9.77 electrons, and dxy + dx²−y² − (dxz + dyz)/2 − dz² is −0.01, with z along the axis of Vzz; Au4's d orbitals hold 9.76 electrons, and dxy + dx²−y² − (dxz + dyz)/2 − dz² is 0.00, with z along the axis of Vzz. These counts move charge from anions to cations, so they compare only between sites with like neighbours, and to about 0.03 electron. A positive imbalance makes Vzz more positive, but uneven p orbitals, which aren't counted, often outweigh it.", "The gradient at Au1, Au2, Au3 and Au4 is less sure than the known error says. Those of linear gold(I) were 11 to 38% too small, and those of square-planar gold(III) up to 1.9 mm/s off, most of all where the measured one is near zero.", "At Ca and Mg, a coarser mesh of k-points may change the gradient by up to a quarter, or by 0.04 × 10²¹ V/m² where it is small.", "Where the asymmetry is near 1, Vzz's sign and axis say little."]}, "run_times": {"this_property": ["r²SCAN single point with electric field gradients (11 atoms, 1,024 k-points): 31 s on 16 vCPUs (Intel Xeon).", "r²SCAN single point with electric field gradients on a coarser k-mesh as a check (11 atoms, 450 k-points): 96 s on 4 vCPUs (Intel Xeon).", "r²SCAN single point (11 atoms, 450 k-points): 17 s on 16 vCPUs (AMD EPYC).", "Together these used 19 vCPU-minutes."]}}